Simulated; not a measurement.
{"formula": "GaPO4", "space_group": "P3_121", "property": "point defect", "of": {"defect": "Mg on Ga's site"}, "method": {"name": "HSE06 supercell at one k-point, with the atoms held where r²SCAN left them after a search in PBEsol, and corrected for its size", "program": "VASP 6.6.1, with our DFT code for the band gap and the permittivities, and pydefect 0.10.1 for the correction", "known_error": "Only two deep acceptors' levels were checked, which were 0.06 and 0.13 eV deeper than measured; it binds localised holes less deeply than our study in r²SCAN, by up to 2 eV in the widest gaps."}, "notes": ["Charges from +3 to −1 were calculated, in a supercell of 72 atoms whose images lie 9.8 Å apart. There, at one mean-value k-point, away from Γ, VASP relaxed 15 defect structures with PBEsol, and then, with r²SCAN, the best at each charge that the defect held. A relaxation stops, often at its first step in the second functional, once it is predicted to gain under 4 meV more in the first or 8 meV in the second, and that gain is counted. One that runs out of steps may have up to 50 meV left. The size correction (after Kumagai and Oba) uses a static permittivity of 5.5 to 5.6 by axis.", "Only the nearest neighbours are listed, so longer bonds may be left out.", "The remaining notes are on the crystal's structure and ground state.", "The gap in r²SCAN is typically 20 to 30% too narrow, by our tests."], "caution": "Some of these results are doubtful; see the notes after them.", "values": {"host_band_gap_eV": 6.68, "stable_charges": [0, -1], "further_charges_may_be_stable": true, "transition_levels": [{"charges": "0/-1", "above_valence_band_eV": 1.12, "below_conduction_band_eV": 5.57}]}, "structure": {"cell": {"a": 4.904, "c": 11.082}, "sites": [["Ga", "3a", 0.4561, 0, "1/3"], ["P", "3b", 0.4559, 0, "5/6"], ["O", "6c", 0.0886, 0.6808, 0.2746], ["O", "6c", 0.1343, 0.7259, 0.7951]], "relaxed_in": "r²SCAN", "starting_structure": "a measured one from the Crystallography Open Database"}, "ground_state": {"method": "r²SCAN", "program": "our DFT code", "energy_above_hull_meV_per_atom": 0, "magnetic_order": "none"}, "notes_on_the_results": {"notes": ["VASP then ran HSE06 on two of the defect's structures and on the perfect cell, with the atoms held. Those are the states that were stable in r²SCAN or might become so, and the hybrid hasn't tested any other charge. The valence-band top is the perfect cell's highest level, moved by r²SCAN's step from its k-point to the true top, and the gap of 6.7 eV is HSE06's by our DFT code.", "As the Fermi level rises through the gap, the defect's charge goes from 0 to −1. (0/−1) lies 1.12 eV above the valence-band top and 5.57 eV below the conduction-band bottom. No positive state was found to be stable in the gap (but no starting structure put a second hole into the first one's distortion).", "Counting from the valence-band top, the study from r²SCAN's energies, in the same gap, has (0/−1) at 2.24 eV. That study's energy at a charge of 0 isn't plain r²SCAN's, whose self-interaction tends to spread a carrier. The trapped hole's energy is taken from its orbital, as calculated in the same structure without that carrier.", "At a charge of −1, it has 4 O at 1.91 Å, where Ga had 4 O at 1.82 Å. At a charge of 0, with one unpaired electron and 70% of the atoms' spin on one O, it has 4 O at 1.88 to 2.04 Å, where Ga had 4 O at 1.82 Å.", "With self-interaction taken out, the study in r²SCAN traps a hole 2.24 eV from the valence-band top, at a charge of 0. Methods can differ by half an eV or more on such a carrier, even on one structure.", "HSE06 often makes so wide a gap too narrow, by a few tenths of an eV or, in the widest, by over 2 eV, so levels may lie further from one edge or both than is given, and one just inside the true gap may be missed."]}, "run_times": {"this_property": ["Our DFT code, r²SCAN single point (18 atoms, 50 k-points): 16 s on 4 vCPUs (Intel Xeon).", "Our DFT code, HSE06 single point with band energies (18 atoms, 36 k-points, bands at 1 k-point): 44 s on 16 vCPUs (AMD EPYC).", "Our DFT code, r²SCAN single point with band energies (18 atoms, 108 k-points, bands at 4 k-points): 16 s on 4 vCPUs (AMD EPYC).", "Our DFT code, r²SCAN DFPT Γ-point phonons, permittivity and Born charges with their ground state (18 atoms, 50 k-points, further k-points of its own for the field's response): 2.3 min on 4 vCPUs (Intel Xeon Platinum 8259CL).", "pydefect, finite-size charge corrections, 25 runs: 2 to 3 s each on 4 vCPUs, summing to 55 s.", "Its runs, timed or not, include those on the perfect crystal, and the semilocal search for the defect's structures."]}}